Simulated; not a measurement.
{"formula": "SrTiF5", "space_group": "P2_1/c", "property": "orbital make-up of the electronic states", "method": {"name": "r²SCAN+U (U = 1.4 eV on Ti), with Löwdin's projections of the states", "program": "our DFT code", "known_error": "In our tests on eleven compounds of Cr to Ni, VASP's U, which acts on other orbitals than our DFT code's, gave the d states 1 to 9 points more of the valence edge, in one made the lowest empty state another band's, and moved the d states' centre up by up to 0.4 eV and the anion's p down by up to 0.6 in the five where those were compared, while another choice of orbitals often changes a share by 10 to 60% of itself."}, "notes": ["Our DFT code projects the states on free atoms' orbitals, made orthogonal by Löwdin's method, and our own script averages over energy, so counts and shares are approximate.", "A shell's centre is the mean energy of the middle 80% of its filled states, over all its element's atoms, and its marks are the means around their 10% and 90% points. Its count includes its share of the bonds, so a formally empty shell has one too.", "What a shell has below the lowest energy that is counted, as in the 2s bands of N, O and F, is left out, so its count can be short.", "Energies are from the valence-band top, and states are counted down to −12 eV. A shell may have gaps between its marks, so its centre is a mean and needn't be a level. Weight in a distant band can pull a mark far out, and the centre too.", "The U lowers the filled states of the shell that it acts on and raises the empty ones, so these figures depend on its size.", "The shares of the highest filled and the lowest empty state are means over any states that are degenerate with them. Those within 0.3 eV can differ, since a flatter band nearby can outweigh that state.", "The rest of the states lies in shells that aren't named, such as most elements' outer s, or in no orbital, as between the atoms. Most metals' empty p shells aren't projected on, so their neighbours' counts and shares take in part of that weight.", "The empty d shell of Sr is projected on for the shares, and not for the counts.", "The d shell of Sr is wide enough to take in part of the neighbours' states, so its weight in the filled states can be too high.", "The remaining notes are on the crystal's structure and ground state.", "In our tests on five chlorides and bromides, the gap in r²SCAN with a U was up to 1.5 eV too narrow. We have tested no fluoride, whose gap may be several eV too narrow.", "r²SCAN+U can choose the wrong magnetic order, or give one to a crystal that really has none.", "A U can give moments to a compound with one d electron that really has none, as it does the metal SrVO₃, and VO₂, whose ions really pair."], "caution": "The crystal's structure or ground state is in some doubt; see the notes after the results.", "structure": {"cell": {"a": 7.174, "b": 7.25, "c": 14.806, "beta": 94.35}, "sites": [["Sr", "4e", 0, 0.1502, 0.1325], ["Sr", "4e", 0.3049, 0.1588, 0.4139], ["Ti", "4e", 0.193, 0.6774, 0.1262], ["Ti", "4e", 0.4951, 0.6212, 0.3365], ["F", "4e", 0.0028, 0.5145, 0.8955], ["F", "4e", 0.0376, 0.7011, 0.7102], ["F", "4e", 0.0353, 0.6727, 0.5371], ["F", "4e", 0.3003, -0.0004, 0.9054], ["F", "4e", 0.3018, 0.146, 0.2417], ["F", "4e", 0.3113, 0.1994, 0.0684], ["F", "4e", 0.317, 0.537, 0.2299], ["F", "4e", 0.3415, 0.6683, 0.8523], ["F", "4e", 0.3517, 0.5813, 0.0392], ["F", "4e", 0.4077, 0.6449, 0.6505]], "relaxed_in": "r²SCAN+U (U = 1.4 eV on Ti)", "starting_structure": "a calculated one from the Materials Project"}, "values": {"filled_shells": {"Ti 3d": {"electrons_per_atom": 1.9, "centre_eV": -3.68, "lower_mark_eV": -7.0, "upper_mark_eV": 0.0}, "F 2p": {"electrons_per_atom": 5.7, "centre_eV": -5.69, "lower_mark_eV": -6.9, "upper_mark_eV": -4.7}}, "shares_within_0.3_eV_of_the_valence_band_top_percent": {"Ti 3d": 85, "F 2p": 13, "the rest": 1}, "shares_within_0.3_eV_of_the_conduction_band_bottom_percent": {"Ti 3d": 89, "F 2p": 9, "the rest": 2}, "shares_of_the_highest_filled_state_percent": {"Ti 3d": 83, "F 2p": 15, "the rest": 2}, "shares_of_the_lowest_empty_state_percent": {"Ti 3d": 90, "F 2p": 8, "Sr 4d": 1, "the rest": 2}}, "ground_state": {"method": "r²SCAN+U", "program": "our DFT code", "energy_above_hull_meV_per_atom": 6, "magnetic_order": "antiferromagnetic", "kind_of_order_is_decided_in_this_method": false}, "notes_on_the_results": {"notes": ["The remaining notes are on the crystal's structure and ground state.", "The magnetic order is undecided, since the lowest states are too close to rank with confidence.", "The gap depends on the order: in r²SCAN+U and on the same k-points, another state, with a net moment of 0.5 μB per formula unit, has a gap that is 0.10 eV narrower.", "The electrons with a U may settle in several states, and this is the lowest that a search found in this cell."]}, "run_times": {"this_property": ["Our DFT code, r²SCAN+U single point with density of states, 2 runs (56 atoms, 48 k-points, 256-point k-mesh for the density of states, spin-polarised): 14 to 34 min each on 16 vCPUs.", "Of these, the runs added for the analysis of the shells (methods run: r²SCAN+U) used 9.1 vCPU-hours.", "Of these, the runs added for the analysis of the band edges (methods run: r²SCAN+U) used 3.7 vCPU-hours.", "A calculation may also rest on runs that weren't added for it."]}}